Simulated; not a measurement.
{"formula": "CrRh6Zn5", "space_group": "Cmmm", "property": "plasma frequency and Fermi velocity", "method": {"name": "r²SCAN", "program": "The DFT code and BoltzTraP2 26.3.1", "known_error": "In our tests on 28 metals, its plasma frequencies missed the measured ones by 13% in the median and were mostly too high, most of all in the magnets Fe and FeSn, at 1.7 and 2.6 times the measured."}, "notes": ["BoltzTraP2 interpolated the bands from 605 irreducible k-points. The sums over the Fermi surface are at 300 K, without spin–orbit coupling. The plasma frequency is Drude's, unscreened. All electrons are taken to have one mean free path λ, which isn't calculated. Correlations that make electrons heavier are left out.", "These are the figures of the magnetic order that is given, and can change much with that order.", "The remaining notes are on the crystal's structure and ground state.", "r²SCAN puts the magnetic metals Cr, Fe and Co too low in energy beside many of their compounds, so one that has been made can seem unstable, most of all where that element is among its competing phases.", "r²SCAN can give a metal moments that are too large, or that the real one lacks, and can choose the wrong order."], "values": {"plasma_frequency_eV": 4.57, "rms_fermi_velocity_1e5_m_per_s": 4.78, "resistivity_times_mean_free_path_1e-16_ohm_m2": 12.3, "lowest_plasma_frequency_eV": 4.13, "highest_plasma_frequency_eV": 5.19, "resistivity_times_mean_free_path_along_best_axis_1e-16_ohm_m2": 9.91, "resistivity_times_mean_free_path_along_worst_axis_1e-16_ohm_m2": 14.8, "spin_polarisation_of_current_percent": -23}, "structure": {"cell": {"a": 4.224, "b": 12.649, "c": 5.982}, "sites": [["Cr", "2a", 0, 0, 0], ["Rh", "4l", 0, 0.5, 0.249], ["Rh", "8n", 0, 0.1658, 0.2493], ["Zn", "2d", 0, 0, 0.5], ["Zn", "4i", 0, 0.3337, 0], ["Zn", "4j", 0, 0.3336, 0.5]], "relaxed_in": "r²SCAN", "starting_structure": "a calculated one from the Alexandria database"}, "ground_state": {"method": "r²SCAN", "program": "dft", "energy_above_hull_meV_per_atom": 2, "magnetic_order": "ferromagnetic"}, "notes_on_the_results": {"notes": ["The plasma frequency is 5.19 eV along a, 4.33 along b and 4.13 along c, with a root mean square of 4.57.", "The resistivity times λ is 9.91 × 10⁻¹⁶ Ω m² along a, 13.2 along b and 14.8 along c, with a harmonic mean of 12.3.", "The mean plasma frequency is 2.83 eV for the majority spin and 3.59 eV for the minority spin, which add in squares. In these sums the two spins have 0.28 and 0.18 states per eV and atom, with root-mean-square velocities of 3.79 and 5.99 × 10⁵ m/s. With one relaxation time, the current's spin polarisation is 23%, in favour of the minority spin."]}, "run_times": {"this_property": ["r²SCAN single point with band energies, 6 runs (12 atoms, 560 k-points, spin-polarised): from 27 s (bands at 99 k-points) to 49 s (bands at 320 k-points) on 16 vCPUs (AMD EPYC), summing to 3.6 min.", "BoltzTraP2, band interpolation and Boltzmann transport, 3 runs (12 atoms, 15 bands): from 10 s (99 irreducible k-points) to 12 s (605 irreducible k-points) on 4 vCPUs (AMD EPYC), summing to 32 s.", "Together these used 60 vCPU-minutes."]}}